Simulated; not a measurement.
{"formula": "YSc2Zn", "space_group": "Immm", "property": "Bader charges", "method": {"name": "r²SCAN, with Bader's analysis of the density", "program": "our DFT code", "known_error": "In our tests on over 100 crystals, our DFT code's and VASP's mean charges of an element differed by 0.01 e in the median, and by about 0.3 e at most, in perchlorates, where our DFT code's match a calculation with all the electrons."}, "notes": ["A Bader charge is not an oxidation state: in a salt it's usually smaller, and in an alloy it also counts how the atoms share the space.", "Our own script averages the atoms' charges, and gives any maximum of the density on a bond between two like atoms of a non-metal or metalloid to those atoms.", "Electrons between the atoms, as in an electride, count as an atom's unless the density has a maximum there."], "caution": "Some of these results are doubtful; see the notes after them.", "values": {"mean_charges_e": {"Y": null, "Sc": null, "Zn": -2.1}, "mean_basin_volumes_Å3": {"Y": 19.9, "Sc": 18.7, "Zn": 32.3}, "electrons_outside_the_atoms_per_formula_unit": null}, "structure": {"cell": {"a": 3.485, "b": 5.057, "c": 10.795}, "sites": [["Y", "2a", 0, 0, 0], ["Sc", "4j", 0.5, 0, 0.2874], ["Zn", "2c", 0.5, 0.5, 0]], "relaxed_in": "r²SCAN", "starting_structure": "a calculated one from the Alexandria database"}, "ground_state": {"method": "r²SCAN", "program": "our DFT code", "energy_above_hull_meV_per_atom": 48, "magnetic_order": "none"}, "notes_on_the_results": {"notes": ["The density has maxima away from the nuclei, whose 0.64 electrons per formula unit belong to no atom.", "Some are so faint that a small change of the density could remove them. Y has +1.23 e with them and about +1.10 without and Sc has +0.76 e with them and about +0.50 without, so these charges are not settled.", "The basins leave out 6% of the cell, where the density is under 0.001 electrons per bohr³ or belongs to no atom."]}, "run_times": {"this_property": ["Our DFT code, r²SCAN single point with Bader charges (4 atoms, 2,560 k-points): 41 s on 4 vCPUs (AMD EPYC)."]}}